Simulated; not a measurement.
{"material": "amorphous Ga₇₅Fe₁₈.₈Co₆.₂", "nominal_atomic_percent": {"Co": 6.2, "Fe": 18.8, "Ga": 75.0}, "how_its_cells_were_made": "The learned potential PET-OMat-S 1.0 cooled 6 melts of about 101 atoms (starting temperature 1000 to 1200 K) at 8.2 to 27 K/ps, with its pressure corrected to DFT's, to 45% of their starting temperature, and then to 300 K in a few ps. VASP, in r²SCAN at one k-point, with collinear spin from a ferromagnetic start, then relaxed each glass's atoms and volume at 0 K. So fast a quench leaves more disorder than a real glass has, and the composition may really crystallise or unmix.", "cell": "Number 4 of 5. One cell's values scatter about the glass's.", "atoms_in_the_cell": {"Co": 6, "Fe": 19, "Ga": 76}, "structure": {"method": "A learned potential's quench, relaxed in r²SCAN by VASP.", "cubic_cell_side_angstrom": 11.638, "positions_angstrom": {"Co": [[3.48, 6.71, 8.21], [6.72, 7.46, 4.69], [11.45, 1.07, 10.25], [9.47, 2.86, 4.81], [0.28, 5.16, 2.17], [1.32, 4.23, 8.09]], "Fe": [[4.14, 1.51, 5.63], [11.63, 8.81, 8.37], [0.22, 2.68, 3.61], [5.2, 3.04, 9.27], [5.82, 10.52, 8.36], [0.41, 8.24, 10.72], [2.23, 8.73, 9.27], [2.37, 10.64, 2.09], [5.78, 2.18, 1.44], [8.05, 4.03, 0.78], [9.03, 10.69, 2.38], [7.9, 11.19, 7.28], [9.15, 5.14, 10.53], [3.51, 2.81, 0.13], [2.71, 1.74, 9.56], [11.61, 6.14, 6.58], [11.34, 8.41, 5.7], [7.8, 6.66, 9.13], [4.55, 1.05, 8.11]], "Ga": [[3.3, 7.03, 10.73], [5.15, 6.75, 2.91], [3.62, 11.25, 4.14], [5.56, 5.42, 8.51], [2.5, 9.47, 0.0], [5.85, 10.16, 10.9], [10.18, 0.5, 0.59], [7.56, 1.61, 11.46], [0.23, 3.67, 5.93], [10.67, 4.73, 8.71], [11.05, 1.23, 5.67], [1.35, 9.54, 4.08], [7.15, 6.19, 11.5], [10.23, 3.38, 1.89], [1.64, 0.61, 0.1], [2.98, 8.16, 2.6], [0.61, 6.86, 4.03], [2.57, 5.17, 0.69], [4.13, 8.97, 7.34], [7.3, 4.02, 5.29], [4.79, 9.97, 1.83], [9.64, 0.52, 8.76], [5.79, 2.93, 6.91], [2.18, 2.09, 4.68], [6.87, 0.08, 2.05], [10.3, 9.55, 3.93], [7.52, 3.92, 9.4], [2.41, 5.41, 6.31], [4.87, 6.37, 6.03], [0.92, 0.6, 2.84], [7.41, 6.33, 6.72], [1.92, 4.61, 3.78], [3.23, 4.49, 9.59], [10.67, 10.26, 10.33], [0.24, 2.09, 8.16], [6.99, 1.17, 8.93], [9.88, 2.83, 10.8], [0.12, 9.88, 1.32], [8.38, 1.82, 6.53], [3.77, 0.85, 1.64], [11.51, 5.59, 11.31], [9.45, 4.71, 6.43], [8.26, 10.3, 0.01], [9.5, 8.46, 1.44], [0.56, 10.71, 6.35], [7.33, 9.18, 3.24], [1.8, 7.96, 6.82], [4.27, 4.05, 4.86], [7.6, 5.75, 3.17], [5.94, 0.17, 6.11], [9.74, 7.28, 7.69], [9.6, 5.96, 1.44], [8.4, 11.35, 4.78], [5.37, 1.86, 3.72], [5.55, 7.9, 9.29], [4.97, 1.04, 10.76], [4.56, 4.22, 2.28], [7.97, 9.36, 9.1], [1.1, 11.11, 8.96], [0.92, 7.26, 1.35], [5.39, 7.81, 0.46], [9.92, 1.14, 3.2], [9.2, 7.3, 4.92], [4.78, 8.91, 4.64], [9.78, 9.91, 6.85], [2.91, 11.44, 6.77], [6.95, 9.14, 6.33], [3.6, 10.8, 9.47], [5.72, 4.03, 11.47], [0.98, 3.29, 10.51], [7.71, 2.96, 2.99], [10.42, 4.95, 4.01], [9.68, 7.61, 10.4], [1.08, 6.48, 9.01], [3.0, 2.8, 7.28], [1.47, 3.02, 1.62]]}}, "density": {"method": "The volume that VASP's r²SCAN gave after the learned potential's quench.", "known_error": "Against 31 measured amorphous metals it was 3% high on average, and its root-mean-square error in a change was 9%.", "g_per_cm3": 7.07}}